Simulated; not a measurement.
{"material": "amorphous SiO₂/largely crystalline HfO₂ with an oxide layer of 50% Pr and 50% Ti, at 3.6×10¹⁴ cations/cm²", "family": "thinner and thicker dipole layers between amorphous silica and largely crystalline hafnia", "design": {"dopant": "Pr", "codopant": "Ti", "share": 50, "cations": 4}, "added_cations_1e14_per_cm2": {"Pr": 1.81, "Ti": 1.81}, "method": "Learned potentials made this structure. NEP89 quenched the two films, and PET-MAD relaxed them, and then, with every mass set to 25 u, melted the middle of the stack at 5000 K, held it at 3200 K for 4.5 ps, cooled it to 1400 K in 9 ps and then to 100 K, and relaxed it. r²SCAN in our DFT code at 500 eV (PAW, Γ point, dipole correction) then relaxed it for up to 12 steps, towards 0.12 eV/Å. Atoms tagged 0 stayed where the potentials put them, and those tagged 2 moved as one body. The undoped stacks' and crystalline oxides' values were calculated beforehand in our DFT code, with the same PAW files. A threshold shift is the vacuum step of a blank, which is the same stack with a layer of HfO₂, less this stack's. The learned potential is poor for open 4f shells, so it melted La in place of Pr, and only the DFT relaxation tells the two apart. There Pr is trivalent, with its 4f electrons held in the core, so their levels are left out of the gap. The blank's layer has as many cations as this one. What HSE06 adds to the blank is taken from a blank with eight. No cell was tested for whether bonds still join the silica to the hafnia.", "check_against_measurements": "At this dose the method failed its check. With La, Al and Y, mean shifts from the blank were 0.165 V off, where predicting no shift gives 0.166, though the three came out in the measured order. From the stack with no layer, which wasn't the check's zero, they were 0.05 V off. The measured values were interpolated or scaled from other doses, and the other elements and quantities are unchecked at this one. No measured shift was compared for Pr. Measured with Ti alone, in other stacks: about +0.25 V for 1 nm of its oxide (Maeng et al., Applied Physics Letters 96, 082905, 2010).", "limits": "There is no silicon channel, gate metal or fixed charge, and the layer was put at the interface by hand. The potentials have no explicit long-range electrostatics. PET-MAD's energies favour large dipoles more than r²SCAN's do, so it probably exaggerates differences between layers. The slab's free faces can set its gap. The melt's height is fixed by an assumed volume for each oxide, which the added thickness mostly repeats.", "note": "This is one small glass. Its step scatters from glass to glass by 0.6 to 1.2 V, depending on the layer, so only the mean of many is a prediction. A state's shares are as our DFT code divides it among the atoms, and another division would give other shares.", "caution": "Some of these results are doubtful; see the notes after them.", "zero_of_the_shifts": "The blank only adds HfO₂ to HfO₂, which should shift nothing, yet its vacuum step lies 0.21 ± 0.05 V from that of the stack with no layer, for an unknown cause. So the zero of these shifts is unsure by about that much, and those from the blank were mostly more negative than the measured ones.", "threshold_shift_of_all_cells_V": {"mean": -0.266, "standard_error": 0.067, "cells": 128, "mean_from_the_stack_with_no_layer": -0.053}, "r2SCAN": {"vacuum_step_hafnia_less_silica_eV": -1.356, "slab_gap_eV": 3.318, "highest_filled_state_shares": {"O": 0.95, "Si": 0.0, "Hf": 0.05, "Pr": 0.0, "Ti": 0.0}, "lowest_empty_state_shares": {"O": 0.27, "Si": 0.0, "Hf": 0.1, "Pr": 0.01, "Ti": 0.62}, "threshold_shift_V": -0.176, "largest_force_left_eV_per_angstrom": 0.119, "dopants": {"Pr": {"effective_coordination_number": 4.82, "oxygen_bond_angstrom": 2.359, "share_of_its_oxygens_on_Si": 0.55, "share_of_its_oxygens_on_Hf": 0.55}, "Ti": {"effective_coordination_number": 4.49, "oxygen_bond_angstrom": 1.881, "share_of_its_oxygens_on_Si": 0.6, "share_of_its_oxygens_on_Hf": 0.6}}, "Si_O_Si_bridges": 40, "oxygens_on_one_Si": 16, "O_O_bonds": 0}, "structure_from_the_learned_potentials": {"cell_angstrom": [10.5, 10.5, 28.0], "elements": "O O O O O O Si O Si Si Si O O O O O Si Si Si O O O O O O Si Si Si O O O Si O O O O Si O O O O Si O O O O Si Si O O Si Si O O Si O O O O O Si Si Si Si O O O Si O O O Si O O Hf O O Hf Hf Hf O O O Hf O O O O Hf O O O Hf O O Hf O O O O Hf O Hf O O Hf O O O O O O Hf Hf Hf O Hf Hf O O O Hf Hf O Hf O O O Hf O Hf O O O O O O O O Hf Hf O O Hf O O Pr Pr O O Ti O Ti O O", "tags": "01000110010010111010110110011101111010000110111101110000110000011010101022221112112112212212212122211122122221112211111112221112121121212122221111111111111", "positions_angstrom": [[2.609, 7.785, 8.364], [4.238, 2.925, 12.192], [5.663, 5.964, 8.581], [4.306, 8.141, 6.416], [8.296, 1.01, 6.252], [8.303, 8.36, 11.874], [7.095, 1.534, 13.178], [8.242, 5.737, 7.576], [5.286, 4.387, 8.514], [9.938, 4.596, 11.778], [10.488, 8.053, 6.53], [6.395, 3.799, 7.505], [9.468, 3.24, 12.57], [2.153, 3.563, 5.796], [5.428, 3.728, 9.973], [1.34, 9.929, 9.32], [9.329, 3.147, 14.195], [8.825, 5.439, 6.089], [1.292, 8.304, 9.173], [3.838, 4.085, 7.852], [2.041, 9.905, 12.502], [0.899, 4.846, 12.425], [0.274, 1.742, 6.085], [6.762, 2.372, 11.831], [0.357, 8.055, 13.262], [6.728, 1.001, 6.582], [0.624, 3.317, 6.33], [10.471, 5.819, 17.749], [7.82, 6.924, 9.809], [10.076, 4.281, 10.19], [6.477, 1.127, 8.21], [5.783, 0.207, 9.329], [6.356, 6.544, 12.015], [6.954, 9.965, 10.192], [4.944, 1.138, 10.341], [6.797, 8.0, 7.6], [0.816, 3.47, 9.504], [1.538, 8.068, 6.012], [9.853, 0.628, 8.28], [2.889, 5.972, 6.34], [6.051, 10.086, 6.158], [1.611, 8.288, 12.268], [0.695, 1.91, 9.974], [4.785, 4.361, 5.436], [3.232, 0.794, 14.635], [2.919, 7.438, 12.566], [1.879, 0.58, 13.617], [0.141, 0.457, 9.64], [9.567, 6.902, 5.792], [2.183, 3.857, 10.321], [8.141, 9.858, 11.253], [7.786, 6.834, 11.414], [9.976, 4.324, 5.76], [4.895, 9.647, 8.48], [7.15, 6.618, 8.393], [6.222, 2.207, 5.598], [9.206, 9.986, 16.758], [1.158, 7.868, 10.721], [7.487, 4.775, 5.326], [0.604, 3.731, 7.884], [3.409, 4.463, 6.318], [5.507, 8.925, 7.162], [6.265, 3.812, 5.885], [5.314, 2.553, 11.064], [0.574, 0.169, 14.546], [0.049, 7.833, 8.181], [5.667, 1.406, 13.966], [2.859, 7.511, 6.78], [8.922, 5.83, 11.964], [9.984, 9.557, 6.18], [7.767, 0.112, 12.682], [9.77, 0.587, 6.673], [8.814, 3.601, 20.66], [1.821, 8.852, 20.666], [7.064, 10.266, 21.145], [3.564, 1.206, 22.674], [6.85, 10.205, 15.725], [0.213, 1.032, 16.428], [2.498, 3.881, 17.748], [5.316, 2.353, 22.248], [1.325, 5.36, 17.014], [4.499, 9.648, 16.546], [3.57, 8.897, 22.625], [8.926, 8.895, 18.531], [5.268, 8.693, 14.304], [1.817, 6.13, 20.857], [7.067, 6.456, 22.669], [3.788, 3.551, 16.315], [7.066, 5.016, 21.143], [1.817, 3.602, 20.662], [8.102, 2.038, 14.33], [5.319, 3.599, 20.661], [3.566, 10.265, 21.148], [6.988, 7.845, 18.127], [8.816, 8.85, 20.663], [5.469, 3.258, 18.486], [0.068, 6.456, 22.671], [5.315, 0.878, 20.859], [7.066, 1.207, 22.669], [7.122, 2.301, 19.032], [7.329, 5.241, 15.727], [10.406, 4.754, 19.014], [8.815, 2.353, 22.244], [3.568, 3.648, 22.619], [3.491, 7.555, 18.489], [1.818, 7.601, 22.249], [1.817, 0.88, 20.858], [0.066, 1.208, 22.672], [3.568, 6.454, 22.67], [1.742, 10.049, 16.99], [5.865, 4.487, 14.47], [0.035, 7.418, 18.144], [0.066, 10.267, 21.147], [3.567, 5.016, 21.143], [6.284, 8.275, 16.27], [9.579, 10.405, 10.765], [4.43, 3.182, 14.422], [8.526, 3.748, 18.501], [6.992, 3.673, 16.936], [9.196, 2.077, 17.482], [1.673, 2.089, 17.297], [5.317, 7.602, 22.245], [1.816, 2.353, 22.247], [0.066, 8.898, 22.622], [5.211, 6.667, 18.652], [3.656, 2.406, 18.77], [3.326, 10.174, 19.049], [8.816, 0.877, 20.857], [1.886, 8.784, 18.549], [5.315, 8.85, 20.66], [3.428, 0.817, 17.49], [5.466, 6.407, 16.609], [5.317, 6.128, 20.854], [7.455, 10.252, 18.853], [7.064, 8.899, 22.619], [10.486, 2.613, 15.152], [7.066, 3.65, 22.621], [6.829, 5.004, 19.054], [0.063, 3.649, 22.618], [0.066, 5.017, 21.144], [8.817, 7.602, 22.248], [8.817, 6.129, 20.857], [0.084, 9.891, 19.076], [7.409, 1.0, 17.342], [4.017, 4.944, 18.818], [3.185, 4.514, 13.663], [9.224, 8.974, 14.28], [4.642, 6.51, 13.432], [5.416, 1.516, 17.164], [1.752, 2.04, 12.89], [2.282, 3.662, 12.206], [8.767, 4.588, 14.628], [4.946, 10.313, 14.916], [8.985, 5.43, 17.171], [7.69, 7.307, 15.261]]}, "structure_after_r2SCAN": {"cell_angstrom": [10.5, 10.5, 28.0], "elements": "O O O O O O Si O Si Si Si O O O O O Si Si Si O O O O O O Si Si Si O O O Si O O O O Si O O O O Si O O O O Si Si O O Si Si O O Si O O O O O Si Si Si Si O O O Si O O O Si O O Hf O O Hf Hf Hf O O O Hf O O O O Hf O O O Hf O O Hf O O O O Hf O Hf O O Hf O O O O O O Hf Hf Hf O Hf Hf O O O Hf Hf O Hf O O O Hf O Hf O O O O O O O O Hf Hf O O Hf O O Pr Pr O O Ti O Ti O O", "tags": "01000110010010111010110110011101111010000110111101110000110000011010101022221112112112212212212122211122122221112211111112221112121121212122221111111111111", "positions_angstrom": [[2.609, 7.785, 8.364], [4.21, 2.91, 12.163], [5.663, 5.964, 8.581], [4.306, 8.141, 6.416], [8.296, 1.01, 6.252], [8.306, 8.357, 11.856], [7.074, 1.527, 13.119], [8.242, 5.737, 7.576], [5.286, 4.387, 8.514], [9.882, 4.562, 11.729], [10.488, 8.053, 6.53], [6.395, 3.799, 7.505], [9.402, 3.173, 12.464], [2.153, 3.563, 5.796], [5.42, 3.724, 9.966], [1.355, 9.933, 9.3], [9.298, 3.124, 14.093], [8.825, 5.439, 6.089], [1.287, 8.307, 9.163], [3.838, 4.085, 7.852], [2.016, 9.862, 12.435], [0.825, 4.795, 12.42], [0.274, 1.742, 6.085], [6.762, 2.381, 11.782], [0.389, 7.974, 13.267], [6.728, 1.001, 6.582], [0.624, 3.317, 6.33], [10.41, 5.806, 17.514], [7.82, 6.939, 9.799], [10.05, 4.274, 10.145], [6.477, 1.127, 8.21], [5.785, 0.202, 9.324], [6.336, 6.56, 11.997], [6.964, 9.954, 10.167], [4.937, 1.121, 10.337], [6.797, 8.0, 7.6], [0.808, 3.475, 9.492], [1.538, 8.068, 6.012], [9.853, 0.628, 8.28], [2.889, 5.972, 6.34], [6.051, 10.086, 6.158], [1.583, 8.239, 12.227], [0.706, 1.916, 9.963], [4.785, 4.361, 5.436], [3.155, 0.802, 14.557], [2.911, 7.397, 12.416], [1.82, 0.562, 13.51], [0.16, 0.461, 9.628], [9.567, 6.902, 5.792], [2.167, 3.9, 10.292], [8.156, 9.852, 11.218], [7.765, 6.833, 11.4], [9.976, 4.324, 5.76], [4.895, 9.647, 8.48], [7.15, 6.618, 8.393], [6.222, 2.207, 5.598], [9.13, 9.962, 16.522], [1.071, 7.861, 10.69], [7.487, 4.775, 5.326], [0.604, 3.731, 7.884], [3.409, 4.463, 6.318], [5.507, 8.925, 7.162], [6.265, 3.812, 5.885], [5.298, 2.545, 11.047], [0.488, 0.178, 14.399], [0.049, 7.833, 8.181], [5.622, 1.378, 13.846], [2.859, 7.511, 6.78], [8.875, 5.796, 11.924], [9.984, 9.557, 6.18], [7.774, 0.117, 12.639], [9.77, 0.587, 6.673], [8.724, 3.595, 20.409], [1.731, 8.846, 20.416], [6.974, 10.26, 20.895], [3.474, 1.2, 22.423], [6.775, 10.174, 15.527], [0.148, 1.005, 16.29], [2.364, 3.87, 17.652], [5.226, 2.347, 21.997], [1.267, 5.346, 16.794], [4.442, 9.607, 16.388], [3.479, 8.892, 22.374], [8.839, 8.893, 18.296], [5.183, 8.664, 14.147], [1.727, 6.124, 20.607], [6.977, 6.451, 22.419], [3.744, 3.6, 16.258], [6.975, 5.01, 20.893], [1.726, 3.597, 20.412], [8.05, 2.039, 14.303], [5.229, 3.593, 20.41], [3.475, 10.259, 20.898], [6.895, 7.832, 17.944], [8.725, 8.844, 20.413], [5.355, 3.276, 18.205], [-0.023, 6.451, 22.421], [5.224, 0.873, 20.609], [6.976, 1.202, 22.419], [6.995, 2.298, 18.771], [7.3, 5.248, 15.525], [10.354, 4.729, 18.775], [8.725, 2.348, 21.994], [3.477, 3.642, 22.368], [3.39, 7.527, 18.26], [1.728, 7.596, 21.999], [1.726, 0.874, 20.608], [-0.025, 1.202, 22.421], [3.478, 6.449, 22.419], [1.678, 10.03, 16.761], [5.821, 4.456, 14.32], [-0.047, 7.402, 17.912], [-0.024, 10.261, 20.897], [3.476, 5.01, 20.893], [6.211, 8.266, 16.088], [9.596, 10.397, 10.749], [4.391, 3.154, 14.364], [8.438, 3.73, 18.272], [6.963, 3.649, 16.696], [9.124, 2.057, 17.304], [1.605, 2.071, 17.145], [5.227, 7.596, 21.995], [1.726, 2.347, 21.997], [-0.025, 8.892, 22.372], [5.118, 6.667, 18.435], [3.605, 2.354, 18.59], [3.239, 10.147, 18.812], [8.726, 0.871, 20.606], [1.808, 8.767, 18.31], [5.224, 8.845, 20.41], [3.348, 0.812, 17.264], [5.377, 6.413, 16.379], [5.227, 6.122, 20.604], [7.373, 10.26, 18.59], [6.973, 8.893, 22.369], [10.468, 2.614, 15.036], [6.976, 3.644, 22.371], [6.722, 5.002, 18.798], [-0.027, 3.644, 22.368], [-0.024, 5.012, 20.894], [8.726, 7.596, 21.998], [8.727, 6.123, 20.607], [-0.008, 9.906, 18.82], [7.317, 1.028, 17.085], [3.903, 4.942, 18.643], [3.14, 4.491, 13.624], [9.185, 8.965, 14.17], [4.596, 6.476, 13.383], [5.314, 1.536, 16.832], [1.71, 2.011, 12.776], [2.235, 3.663, 12.167], [8.752, 4.585, 14.468], [4.872, 10.29, 14.763], [8.911, 5.431, 16.972], [7.647, 7.314, 15.098]]}, "notes_on_the_results": {"known_limit": "Where our DFT code holds a lanthanide's 4f shell in the core, it uses pslibrary's PAW files with an added f projector. That projector was set by agreement with VASP, so a repeat in VASP isn't wholly independent. "}, "run_times": ["melt and quench of 2 cells with the learned potential PET-MAD, 64 runs (155 atoms): 2,982 to 7,378 s each on 4 vCPUs (AMD EPYC, Intel Xeon).", "r²SCAN relaxation in our DFT code, 128 runs (155 atoms): 131 to 1,157 s each on 16 vCPUs (AMD EPYC, Intel Xeon).", "HSE06 single point in our DFT code, 4 runs (155 atoms): 582 to 663 s each on 16 vCPUs (AMD EPYC)."]}